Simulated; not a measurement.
{"formula": "La12ZnAl3", "space_group": "P4/mmm", "property": "orbital make-up of the electronic states", "method": {"name": "r²SCAN, with Löwdin's projections of the states", "program": "our DFT code", "known_error": "In our tests on 61 crystals, our DFT code and VASP agreed within 0.05 eV on a centre and 1 point on a share nine times in ten, but another choice of orbitals often changes a share by 10 to 60% of itself, and typically moves a centre by 0.1 eV, or by 0.3 for an early metal's d and 0.7 for a metal's p."}, "notes": ["Our DFT code projects the states on free atoms' orbitals, made orthogonal by Löwdin's method, and our own script averages over energy, so counts and shares are approximate.", "A shell's centre is the mean energy of the middle 80% of its filled states, over all its element's atoms, and its marks are the means around their 10% and 90% points. Its count includes its share of the bonds, so a formally empty shell has one too.", "In our tests against measurement (in arXiv:1505.05245 and arXiv:2007.11150), r²SCAN put the d states of Zn and Cd 1.6 to 3.2 eV too high.", "Energies are from the Fermi level, and states are counted down to −12 eV, or −17 for La 5d, Zn 3d and Al 3p. A shell may have gaps between its marks, so its centre is a mean and needn't be a level. Weight in a distant band can pull a mark far out, and the centre too.", "Densities of states are of both spins, and are converged to about 5%, except beside narrow peaks and in dips. Those at the Fermi level are averaged over about 0.1 eV, so beside a steep edge they take in its tail.", "The rest of the states lies in shells that aren't named, such as most elements' outer s, or in no orbital, as between the atoms. Most metals' empty p shells aren't projected on, so their neighbours' counts and shares take in part of that weight.", "The d shell of La is wide enough to take in part of the neighbours' states, so its weight in the filled states and at the Fermi level can be too high.", "The f shell of La is empty in the free atom, so its count is mixed in from other states, and its weight in the filled states and at the Fermi level depends much on the projection."], "values": {"filled_shells": {"La 5d": {"electrons_per_atom": 2.4, "centre_eV": -1.05, "lower_mark_eV": -3.2, "upper_mark_eV": -0.2}, "La 4f": {"electrons_per_atom": 0.1, "centre_eV": -0.77, "lower_mark_eV": -2.2, "upper_mark_eV": -0.1}, "Zn 3d": {"electrons_per_atom": 10.0, "centre_eV": -6.75, "lower_mark_eV": -6.8, "upper_mark_eV": -6.7}, "Al 3p": {"electrons_per_atom": 2.1, "centre_eV": -1.2, "lower_mark_eV": -2.0, "upper_mark_eV": -0.4}}, "states_at_the_fermi_level_per_eV_per_atom": 1.24, "mean_states_per_eV_per_atom_in_ranges_from_the_fermi_level": {"−1.5 to 0 eV": 1.27, "−0.3 to 0 eV": 1.01, "0 to 0.3 eV": 1.32, "0 to 1.5 eV": 1.42}, "shares_at_the_fermi_level_percent": {"La 5d": 75, "Al 3p": 9, "La 4f": 8, "the rest": 7}, "states_at_the_fermi_level_per_eV_per_atom_of_its_element": {"La 5d": 1.24, "La 4f": 0.13, "Zn 3d": 0.012, "Al 3p": 0.59}}, "structure": {"cell": {"a": 4.988, "c": 19.835}, "sites": [["La", "1a", 0, 0, 0], ["La", "1b", 0, 0, 0.5], ["La", "2g", 0, 0, 0.2471], ["La", "4i", 0, 0.5, 0.1245], ["La", "4i", 0, 0.5, 0.3744], ["Zn", "1c", 0.5, 0.5, 0], ["Al", "1d", 0.5, 0.5, 0.5], ["Al", "2h", 0.5, 0.5, 0.248]], "relaxed_in": "r²SCAN", "starting_structure": "a calculated one from the Alexandria database"}, "ground_state": {"method": "r²SCAN", "program": "our DFT code", "energy_above_hull_meV_per_atom": 53, "magnetic_order": "none"}, "notes_on_the_results": {"notes": ["Within 1.5 eV of the Fermi level the density of states, per eV and atom and averaged over about 0.1 eV, is highest (2.20) at +1.20 eV. Within 1.5 eV of the Fermi level it is lowest (0.95) at +0.50 eV."]}, "run_times": {"this_property": ["Our DFT code, r²SCAN single point with density of states (16 atoms, 147 k-points, 676-point k-mesh for the density of states): 50 s on 16 vCPUs (AMD EPYC)."]}}